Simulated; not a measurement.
{"series": "surface segregation, as its sublattice changes (dopant: Si; crystal: InP; face: (110); cover: none)", "what_changes": "its sublattice", "about": "These values are gathered from the members' own records, and the series may have further members that aren't given here. A pair of members is compared in the methods that have both. The methods disagree on it if two put it in opposite orders, each by more than any stated margin, and it's otherwise too close to tell if one is within that margin. Signs are counted likewise. A percentage is null where the mean size is within the margin. Agreement between methods doesn't show that they're right.", "quantities": [{"quantity": "the segregation energy from a deep layer to the lowest site in the outermost layer of the atoms that it replaces, with any cover left in place, in eV", "methods_and_checks": ["Plane-wave PAW DFT on slabs in the DFT code, with no zero-point terms. The structures were relaxed with r²SCAN+rVV10, and any other method is a single point on those. This sort of step missed our check against measurements. Against 6 measured segregation enthalpies on Si(001) and Ge(001), r²SCAN+rVV10 was off by 0.29 eV on average (53% of their mean size), and too low in 4. On the same structures the error was 0.30 eV (53%) in HSE06-D3(BJ), 0.26 eV (47%) in rev-vdW-DF2, 0.28 eV (51%) in RPBE. Of 9 differences over 0.3 eV between those cases, r²SCAN+rVV10 had the right sign in 8, and was off by 0.39 eV (72%) on average. The references are all one laboratory's, from growth that may not have reached equilibrium, and no compound was checked. RPBE has no dispersion term, so can put a state that dispersion binds, as it does a large adsorbed molecule, far too high. The methods' agreement is therefore also counted without it. "], "members": [{"member": "anion sites", "note": "The program warned of one of its states in HSE06-D3(BJ).", "r²SCAN+rVV10": -0.43, "HSE06-D3(BJ)": -0.72, "rev-vdW-DF2": -0.19, "RPBE": -0.21}, {"member": "cation sites", "note": "Its own record lists a doubt. On a finer k-mesh, r²SCAN+rVV10 gives -0.63 eV. The program warned of one of its states in HSE06-D3(BJ).", "r²SCAN+rVV10": -0.83, "HSE06-D3(BJ)": -0.94, "rev-vdW-DF2": -0.47, "RPBE": -0.58}], "agreement": {"margin": 0.03, "all methods but RPBE": {"on_each_member's_sign": {"agree": 2, "disagree": 0}, "on_each_pair's_order": {"agree": 1, "disagree": 0}}, "all methods": {"on_each_member's_sign": {"agree": 2, "disagree": 0}, "on_each_pair's_order": {"agree": 1, "disagree": 0}}, "HSE06-D3(BJ) against r²SCAN+rVV10": {"on_each_member's_sign": {"agree": 2, "disagree": 0}, "on_each_pair's_order": {"agree": 1, "disagree": 0}, "mean_difference": -0.2, "mean_absolute_difference_as_percent_of_the_mean_size": 31.7, "mean_absolute_difference_in_changes_between_members_as_percent_of_their_mean_size": 45.0}, "rev-vdW-DF2 against r²SCAN+rVV10": {"on_each_member's_sign": {"agree": 2, "disagree": 0}, "on_each_pair's_order": {"agree": 1, "disagree": 0}, "mean_difference": 0.3, "mean_absolute_difference_as_percent_of_the_mean_size": 47.6, "mean_absolute_difference_in_changes_between_members_as_percent_of_their_mean_size": 30.0}, "RPBE against r²SCAN+rVV10": {"on_each_member's_sign": {"agree": 2, "disagree": 0}, "on_each_pair's_order": {"agree": 1, "disagree": 0}, "mean_difference": 0.235, "mean_absolute_difference_as_percent_of_the_mean_size": 37.3, "mean_absolute_difference_in_changes_between_members_as_percent_of_their_mean_size": 7.5}}}, {"quantity": "the segregation energy from a deep layer to the lowest site in the second outermost layer of the atoms that it replaces, with any cover left in place, in eV", "methods_and_checks": ["Plane-wave PAW DFT on slabs in the DFT code, with no zero-point terms. The structures were relaxed with r²SCAN+rVV10, and any other method is a single point on those. This sort of step missed our check against measurements. Against 6 measured segregation enthalpies on Si(001) and Ge(001), r²SCAN+rVV10 was off by 0.29 eV on average (53% of their mean size), and too low in 4. On the same structures the error was 0.30 eV (53%) in HSE06-D3(BJ), 0.26 eV (47%) in rev-vdW-DF2, 0.28 eV (51%) in RPBE. Of 9 differences over 0.3 eV between those cases, r²SCAN+rVV10 had the right sign in 8, and was off by 0.39 eV (72%) on average. The references are all one laboratory's, from growth that may not have reached equilibrium, and no compound was checked. RPBE has no dispersion term, so can put a state that dispersion binds, as it does a large adsorbed molecule, far too high. The methods' agreement is therefore also counted without it. "], "members": [{"member": "anion sites", "note": "The program warned of one of its states in HSE06-D3(BJ).", "r²SCAN+rVV10": -0.14, "HSE06-D3(BJ)": -0.25, "rev-vdW-DF2": -0.08, "RPBE": -0.06}, {"member": "cation sites", "note": "Its own record lists a doubt. On a finer k-mesh, r²SCAN+rVV10 gives -0.5 eV. The program warned of one of its states in HSE06-D3(BJ).", "r²SCAN+rVV10": -0.7, "HSE06-D3(BJ)": -0.75, "rev-vdW-DF2": -0.48, "RPBE": -0.55}], "agreement": {"margin": 0.03, "all methods but RPBE": {"on_each_member's_sign": {"agree": 2, "disagree": 0}, "on_each_pair's_order": {"agree": 1, "disagree": 0}}, "all methods": {"on_each_member's_sign": {"agree": 2, "disagree": 0}, "on_each_pair's_order": {"agree": 1, "disagree": 0}}, "HSE06-D3(BJ) against r²SCAN+rVV10": {"on_each_member's_sign": {"agree": 2, "disagree": 0}, "on_each_pair's_order": {"agree": 1, "disagree": 0}, "mean_difference": -0.08, "mean_absolute_difference_as_percent_of_the_mean_size": 19.0, "mean_absolute_difference_in_changes_between_members_as_percent_of_their_mean_size": 10.7}, "rev-vdW-DF2 against r²SCAN+rVV10": {"on_each_member's_sign": {"agree": 2, "disagree": 0}, "on_each_pair's_order": {"agree": 1, "disagree": 0}, "mean_difference": 0.14, "mean_absolute_difference_as_percent_of_the_mean_size": 33.3, "mean_absolute_difference_in_changes_between_members_as_percent_of_their_mean_size": 28.6}, "RPBE against r²SCAN+rVV10": {"on_each_member's_sign": {"agree": 2, "disagree": 0}, "on_each_pair's_order": {"agree": 1, "disagree": 0}, "mean_difference": 0.115, "mean_absolute_difference_as_percent_of_the_mean_size": 27.4, "mean_absolute_difference_in_changes_between_members_as_percent_of_their_mean_size": 12.5}}}]}